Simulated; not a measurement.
{"material": "amorphous Zr₀.₆Si₀.₄O₁.₂₂N₀.₅₂ on 4H-SiC", "family": "amorphous insulators on GaN and silicon carbide", "design": {"channel": "4H-SiC", "host": "Zr", "guest": "Si", "share": 0.4, "nitrogen": 0.3}, "what": "one periodic stack of amorphous Zr₀.₆Si₀.₄O₁.₂₂N₀.₅₂ and 4H-SiC(0001), with two interfaces", "formula": "Zr24C120H24N24O56Si136", "method": "Quenched from the melt with the learned potential PET-MAD, and partly relaxed in r²SCAN with the channel's inner planes held. The barriers use this stack's line-up, HSE06 edges for the channel, and dielectric-dependent PBE0 edges for the vibrating glass. The channel is two mirrored halves, whose backs are capped with hydrogen and face each other across a gap.", "check_against_measurements": {"summary": "Barriers for holes were compared with 18 photoemission values from three groups, mostly of simple oxides on GaN. A change of insulator within one group's values was 0.63 eV off, against 1.03 eV for predicting no change, but among the metal oxides alone it was hardly better than predicting no change. Barriers for electrons failed the same check (1.6 eV off, no better than no change), and oxynitrides, the interface's own dipole and the other properties are unchecked.", "properties": {"barrier for holes": {"bar": "missed, with an error in a change of 0.63 eV, where 0.5 was allowed and predicting no change gives 1.03", "least_change_taken_as_resolved": "0.65 eV"}}, "failed": {"barrier for electrons": "an error in a change of 1.63 eV, against a bar of 0.50 and 1.60 for predicting no change"}}, "known_limit": "Against 12 measured cases on GaN and SiC, ten of this method's conduction edges were within about 0.8 eV, as often high as low. MgO's was about 3 eV too low, and that of an oxide of Al and Ti 1.5 eV too high. So a change in the barrier for electrons between insulators was no better than predicting none.", "caveats": ["By our own rule, a cell is partly crystallised if its cations' strongest Bragg peak is over half a perfect crystal's. Glassy ones have 0.15 to 0.4 of it, and some lie between.", "The hybrid's gaps of these glasses can miss those of real films by about 2 eV either way. Silica's is 9.9 eV against a measured 8.9 (Afanas'ev and Stesmans, 2000), and MgO's barriers on GaN are 2.3 eV for holes and 0.1 for electrons, against a measured 1.2 and 2.8 (Supardan and colleagues, 2019)."], "quench_ps": 13.8, "partly_crystallised": false, "strongest_bragg_peak_of_the_cations": 0.312, "barriers_ev": {"electrons": 0.837, "holes": 0.972}, "r2scan_gap_at_one_k_point_ev": 1.456, "largest_force_left_ev_angstrom": 0.081, "structure_from_learned_potential": {"lattice_angstrom": [[9.228, 5.328, 0.0], [-9.228, 5.328, 0.0], [0.0, 0.0, 45.773]], "sites_fractional": [["Si", 0.9965, 0.5026, 0.5979], ["Si", 0.1658, 0.8428, 0.5963], ["Si", 0.9971, 0.0038, 0.6], ["Si", 0.1656, 0.3403, 0.6003], ["Si", 0.3298, 0.6767, 0.6012], ["Si", 0.33, 0.1731, 0.5974], ["Si", 0.5008, 0.5063, 0.5914], ["Si", 0.6653, 0.8433, 0.6009], ["Si", 0.4968, 0.0143, 0.5996], ["Si", 0.6669, 0.34, 0.5969], ["Si", 0.8427, 0.6726, 0.601], ["Si", 0.8319, 0.171, 0.5993], ["C", 0.165, 0.6708, 0.585], ["C", 0.3334, 0.0092, 0.5835], ["C", 0.164, 0.1731, 0.5858], ["C", 0.3333, 0.5083, 0.5867], ["C", 0.4978, 0.8416, 0.5873], ["C", 0.4989, 0.339, 0.5834], ["C", 0.6703, 0.6745, 0.5879], ["C", 0.8305, 0.0034, 0.5853], ["C", 0.6669, 0.1726, 0.5847], ["C", 0.8325, 0.5053, 0.5845], ["C", 0.9976, 0.8389, 0.5843], ["C", 0.9999, 0.3371, 0.5853], ["Si", 0.1666, 0.6673, 0.5438], ["Si", 0.3336, 0.0016, 0.5431], ["Si", 0.1653, 0.1671, 0.5441], ["Si", 0.3323, 0.5012, 0.5435], ["Si", 0.4996, 0.8355, 0.5447], ["Si", 0.4997, 0.3336, 0.5423], ["Si", 0.6687, 0.6691, 0.5438], ["Si", 0.8326, 0.0005, 0.5441], ["Si", 0.6669, 0.1671, 0.5436], ["Si", 0.8337, 0.5012, 0.5435], ["Si", 0.9992, 0.8341, 0.5436], ["Si", 0.9996, 0.3332, 0.5439], ["C", 0.1667, 0.5, 0.5301], ["C", 0.3333, 0.8333, 0.5301], ["C", 0.1667, 1.0, 0.5301], ["C", 0.3333, 0.3333, 0.5301], ["C", 0.5, 0.6667, 0.5301], ["C", 0.5, 0.1667, 0.5301], ["C", 0.6667, 0.5, 0.5301], ["C", 0.8333, 0.8333, 0.5301], ["C", 0.6667, 1.0, 0.5301], ["C", 0.8333, 0.3333, 0.5301], ["C", 0.0, 0.6667, 0.5301], ["C", 0.0, 0.1667, 0.5301], ["Si", 0.1667, 0.5, 0.4887], ["Si", 0.3333, 0.8333, 0.4887], ["Si", 0.1667, 1.0, 0.4887], ["Si", 0.3333, 0.3333, 0.4887], ["Si", 0.5, 0.6667, 0.4887], ["Si", 0.5, 0.1667, 0.4887], ["Si", 0.6667, 0.5, 0.4887], ["Si", 0.8333, 0.8333, 0.4887], ["Si", 0.6667, 1.0, 0.4887], ["Si", 0.8333, 0.3333, 0.4887], ["Si", 0.0, 0.6667, 0.4887], ["Si", 0.0, 0.1667, 0.4887], ["C", 0.1667, 0.6667, 0.4749], ["C", 0.3333, 0.0, 0.4749], ["C", 0.1667, 0.1667, 0.4749], ["C", 0.3333, 0.5, 0.4749], ["C", 0.5, 0.8333, 0.4749], ["C", 0.5, 0.3333, 0.4749], ["C", 0.6667, 0.6667, 0.4749], ["C", 0.8333, 0.0, 0.4749], ["C", 0.6667, 0.1667, 0.4749], ["C", 0.8333, 0.5, 0.4749], ["C", 0.0, 0.8333, 0.4749], ["C", 0.0, 0.3333, 0.4749], ["Si", 0.1667, 0.6667, 0.4337], ["Si", 0.3333, 0.0, 0.4337], ["Si", 0.1667, 0.1667, 0.4337], ["Si", 0.3333, 0.5, 0.4337], ["Si", 0.5, 0.8333, 0.4337], ["Si", 0.5, 0.3333, 0.4337], ["Si", 0.6667, 0.6667, 0.4337], ["Si", 0.8333, 0.0, 0.4337], ["Si", 0.6667, 0.1667, 0.4337], ["Si", 0.8333, 0.5, 0.4337], ["Si", 0.0, 0.8333, 0.4337], ["Si", 0.0, 0.3333, 0.4337], ["C", 1.0, 0.5, 0.42], ["C", 0.1667, 0.8333, 0.42], ["C", 0.0, 0.0, 0.42], ["C", 0.1667, 0.3333, 0.42], ["C", 0.3333, 0.6667, 0.42], ["C", 0.3333, 0.1667, 0.42], ["C", 0.5, 0.5, 0.42], ["C", 0.6667, 0.8333, 0.42], ["C", 0.5, 1.0, 0.42], ["C", 0.6667, 0.3333, 0.42], ["C", 0.8333, 0.6667, 0.42], ["C", 0.8333, 0.1667, 0.42], ["Si", 1.0, 0.5, 0.3787], ["Si", 0.1667, 0.8333, 0.3787], ["Si", 0.0, 0.0, 0.3787], ["Si", 0.1667, 0.3333, 0.3787], ["Si", 0.3333, 0.6667, 0.3787], ["Si", 0.3333, 0.1667, 0.3787], ["Si", 0.5, 0.5, 0.3787], ["Si", 0.6667, 0.8333, 0.3787], ["Si", 0.5, 1.0, 0.3787], ["Si", 0.6667, 0.3333, 0.3787], ["Si", 0.8333, 0.6667, 0.3787], ["Si", 0.8333, 0.1667, 0.3787], ["C", 0.1667, 0.6667, 0.3649], ["C", 0.3333, 0.0, 0.3649], ["C", 0.1667, 0.1667, 0.3649], ["C", 0.3333, 0.5, 0.3649], ["C", 0.5, 0.8333, 0.3649], ["C", 0.5, 0.3333, 0.3649], ["C", 0.6667, 0.6667, 0.3649], ["C", 0.8333, 0.0, 0.3649], ["C", 0.6667, 0.1667, 0.3649], ["C", 0.8333, 0.5, 0.3649], ["C", 0.0, 0.8333, 0.3649], ["C", 0.0, 0.3333, 0.3649], ["H", 0.1667, 0.6667, 0.3415], ["H", 0.3333, 0.0, 0.3415], ["H", 0.1667, 0.1667, 0.3415], ["H", 0.3333, 0.5, 0.3415], ["H", 0.5, 0.8333, 0.3415], ["H", 0.5, 0.3333, 0.3415], ["H", 0.6667, 0.6667, 0.3415], ["H", 0.8333, 0.0, 0.3415], ["H", 0.6667, 0.1667, 0.3415], ["H", 0.8333, 0.5, 0.3415], ["H", 0.0, 0.8333, 0.3415], ["H", 0.0, 0.3333, 0.3415], ["Si", 0.0038, 0.5042, 0.9987], ["Si", 0.1596, 0.8337, 0.0003], ["Si", 0.0019, 0.003, 0.0021], ["Si", 0.1719, 0.3348, 0.9993], ["Si", 0.3345, 0.6696, 0.9995], ["Si", 0.3366, 0.1684, 0.0002], ["Si", 0.5013, 0.5001, 0.9992], ["Si", 0.6692, 0.832, 0.9998], ["Si", 0.5044, 0.9995, 0.9992], ["Si", 0.6718, 0.3291, 0.9995], ["Si", 0.827, 0.6566, 0.0002], ["Si", 0.8354, 0.1654, 0.9998], ["C", 0.1671, 0.6702, 0.0134], ["C", 0.3328, 0.9984, 0.012], ["C", 0.1702, 0.1687, 0.0144], ["C", 0.3349, 0.502, 0.0134], ["C", 0.5022, 0.8333, 0.0134], ["C", 0.5043, 0.3333, 0.0131], ["C", 0.6661, 0.6642, 0.0139], ["C", 0.8346, 1.0, 0.0141], ["C", 0.6683, 0.1644, 0.0143], ["C", 0.8354, 0.4967, 0.0139], ["C", 0.9944, 0.8302, 0.0138], ["C", 0.0041, 0.3357, 0.0119], ["Si", 0.1665, 0.6673, 0.0548], ["Si", 0.3333, 0.9997, 0.0545], ["Si", 0.1676, 0.1677, 0.0553], ["Si", 0.3337, 0.5005, 0.0547], ["Si", 0.5005, 0.8333, 0.0547], ["Si", 0.5011, 0.3336, 0.0546], ["Si", 0.6662, 0.6659, 0.055], ["Si", 0.8331, 0.9999, 0.0551], ["Si", 0.6669, 0.1663, 0.055], ["Si", 0.8336, 0.4991, 0.0549], ["Si", 0.9986, 0.8323, 0.0552], ["Si", 0.0009, 0.3341, 0.0542], ["C", 0.1667, 0.5, 0.0686], ["C", 0.3333, 0.8333, 0.0686], ["C", 0.1667, 1.0, 0.0686], ["C", 0.3333, 0.3333, 0.0686], ["C", 0.5, 0.6667, 0.0686], ["C", 0.5, 0.1667, 0.0686], ["C", 0.6667, 0.5, 0.0686], ["C", 0.8333, 0.8333, 0.0686], ["C", 0.6667, 1.0, 0.0686], ["C", 0.8333, 0.3333, 0.0686], ["C", 0.0, 0.6667, 0.0686], ["C", 0.0, 0.1667, 0.0686], ["Si", 0.1667, 0.5, 0.11], ["Si", 0.3333, 0.8333, 0.11], ["Si", 0.1667, 1.0, 0.11], ["Si", 0.3333, 0.3333, 0.11], ["Si", 0.5, 0.6667, 0.11], ["Si", 0.5, 0.1667, 0.11], ["Si", 0.6667, 0.5, 0.11], ["Si", 0.8333, 0.8333, 0.11], ["Si", 0.6667, 1.0, 0.11], ["Si", 0.8333, 0.3333, 0.11], ["Si", 0.0, 0.6667, 0.11], ["Si", 0.0, 0.1667, 0.11], ["C", 0.1667, 0.6667, 0.1238], ["C", 0.3333, 0.0, 0.1238], ["C", 0.1667, 0.1667, 0.1238], ["C", 0.3333, 0.5, 0.1238], ["C", 0.5, 0.8333, 0.1238], ["C", 0.5, 0.3333, 0.1238], ["C", 0.6667, 0.6667, 0.1238], ["C", 0.8333, 0.0, 0.1238], ["C", 0.6667, 0.1667, 0.1238], ["C", 0.8333, 0.5, 0.1238], ["C", 0.0, 0.8333, 0.1238], ["C", 0.0, 0.3333, 0.1238], ["Si", 0.1667, 0.6667, 0.165], ["Si", 0.3333, 0.0, 0.165], ["Si", 0.1667, 0.1667, 0.165], ["Si", 0.3333, 0.5, 0.165], ["Si", 0.5, 0.8333, 0.165], ["Si", 0.5, 0.3333, 0.165], ["Si", 0.6667, 0.6667, 0.165], ["Si", 0.8333, 0.0, 0.165], ["Si", 0.6667, 0.1667, 0.165], ["Si", 0.8333, 0.5, 0.165], ["Si", 0.0, 0.8333, 0.165], ["Si", 0.0, 0.3333, 0.165], ["C", 1.0, 0.5, 0.1787], ["C", 0.1667, 0.8333, 0.1787], ["C", 0.0, 0.0, 0.1787], ["C", 0.1667, 0.3333, 0.1787], ["C", 0.3333, 0.6667, 0.1787], ["C", 0.3333, 0.1667, 0.1787], ["C", 0.5, 0.5, 0.1787], ["C", 0.6667, 0.8333, 0.1787], ["C", 0.5, 1.0, 0.1787], ["C", 0.6667, 0.3333, 0.1787], ["C", 0.8333, 0.6667, 0.1787], ["C", 0.8333, 0.1667, 0.1787], ["Si", 1.0, 0.5, 0.22], ["Si", 0.1667, 0.8333, 0.22], ["Si", 0.0, 0.0, 0.22], ["Si", 0.1667, 0.3333, 0.22], ["Si", 0.3333, 0.6667, 0.22], ["Si", 0.3333, 0.1667, 0.22], ["Si", 0.5, 0.5, 0.22], ["Si", 0.6667, 0.8333, 0.22], ["Si", 0.5, 1.0, 0.22], ["Si", 0.6667, 0.3333, 0.22], ["Si", 0.8333, 0.6667, 0.22], ["Si", 0.8333, 0.1667, 0.22], ["C", 0.1667, 0.6667, 0.2338], ["C", 0.3333, 0.0, 0.2338], ["C", 0.1667, 0.1667, 0.2338], ["C", 0.3333, 0.5, 0.2338], ["C", 0.5, 0.8333, 0.2338], ["C", 0.5, 0.3333, 0.2338], ["C", 0.6667, 0.6667, 0.2338], ["C", 0.8333, 0.0, 0.2338], ["C", 0.6667, 0.1667, 0.2338], ["C", 0.8333, 0.5, 0.2338], ["C", 0.0, 0.8333, 0.2338], ["C", 0.0, 0.3333, 0.2338], ["H", 0.1667, 0.6667, 0.2572], ["H", 0.3333, 0.0, 0.2572], ["H", 0.1667, 0.1667, 0.2572], ["H", 0.3333, 0.5, 0.2572], ["H", 0.5, 0.8333, 0.2572], ["H", 0.5, 0.3333, 0.2572], ["H", 0.6667, 0.6667, 0.2572], ["H", 0.8333, 0.0, 0.2572], ["H", 0.6667, 0.1667, 0.2572], ["H", 0.8333, 0.5, 0.2572], ["H", 0.0, 0.8333, 0.2572], ["H", 0.0, 0.3333, 0.2572], ["N", 0.8648, 0.6762, 0.6383], ["O", 0.0089, 0.6761, 0.8117], ["O", 0.1407, 0.9657, 0.915], ["O", 0.2813, 0.7572, 0.7928], ["O", 0.7262, 0.2258, 0.6936], ["O", 0.8871, 0.8229, 0.9262], ["O", 0.0901, 0.867, 0.8561], ["O", 0.8318, 0.1557, 0.9646], ["O", 0.6734, 0.8205, 0.9646], ["Zr", 0.5348, 0.1895, 0.8345], ["Si", 0.9877, 0.1764, 0.8455], ["O", 0.1752, 0.8618, 0.6308], ["Zr", 0.3572, 0.1224, 0.9062], ["O", 0.552, 0.7146, 0.9067], ["N", 0.7707, 0.7479, 0.7508], ["Si", 0.3424, 0.3349, 0.95], ["O", 0.3376, 0.1846, 0.9639], ["Zr", 0.4489, 0.7976, 0.8895], ["Zr", 0.7924, 0.1324, 0.7253], ["O", 0.5186, 0.0087, 0.9638], ["N", 0.4906, 0.0428, 0.6374], ["O", 0.2479, 0.5974, 0.9023], ["Si", 0.7316, 0.0624, 0.8655], ["Zr", 0.4108, 0.025, 0.721], ["Si", 0.7758, 0.5869, 0.7502], ["O", 0.173, 0.1939, 0.6893], ["N", 0.5085, 0.261, 0.6836], ["N", 0.0584, 0.4714, 0.7884], ["O", 0.0129, 0.5296, 0.9629], ["Zr", 0.6545, 0.6655, 0.9364], ["O", 0.409, 0.7115, 0.8487], ["Si", 0.0507, 0.8385, 0.822], ["N", 0.7895, 0.7029, 0.8567], ["O", 0.032, 0.36, 0.6844], ["Zr", 0.5465, 0.2922, 0.767], ["O", 0.4339, 0.2768, 0.8086], ["O", 0.3369, 0.2951, 0.9159], ["N", 0.4721, 0.046, 0.7945], ["Zr", 0.027, 0.8801, 0.7358], ["N", 0.622, 0.1605, 0.7465], ["O", 0.7263, 0.2337, 0.8011], ["N", 0.476, 0.9169, 0.6918], ["Si", 0.6326, 0.0849, 0.7787], ["O", 0.3785, 0.1895, 0.7408], ["O", 0.8162, 0.4915, 0.6809], ["Zr", 0.192, 0.5843, 0.8197], ["N", 0.6565, 0.4366, 0.7294], ["O", 0.0304, 0.5084, 0.8497], ["N", 0.4921, 0.4894, 0.9614], ["Zr", 0.2899, 0.8601, 0.6643], ["O", 0.1013, 0.6623, 0.6745], ["Si", 0.792, 0.8286, 0.8339], ["O", 0.6284, 0.7448, 0.8178], ["O", 0.3459, 0.8848, 0.911], ["Zr", 0.2101, 0.524, 0.673], ["O", 0.924, 0.8713, 0.811], ["Zr", 0.9498, 0.7568, 0.889], ["Zr", 0.0454, 0.4256, 0.8878], ["Si", 0.3027, 0.9192, 0.7852], ["O", 0.5763, 0.0293, 0.8526], ["N", 0.0106, 0.6206, 0.9076], ["O", 0.2518, 0.9746, 0.6923], ["O", 0.866, 0.2298, 0.8574], ["Zr", 0.826, 0.4799, 0.9325], ["O", 0.197, 0.3323, 0.9634], ["Zr", 0.6504, 0.0139, 0.6646], ["O", 0.2314, 0.6039, 0.7231], ["O", 0.8277, 0.1654, 0.6349], ["N", 0.3819, 0.5189, 0.6942], ["N", 0.1283, 0.2892, 0.8681], ["Si", 0.4825, 0.6194, 0.8348], ["O", 0.0193, 0.0125, 0.9663], ["Si", 0.4967, 0.2064, 0.6485], ["O", 0.6657, 0.8498, 0.6374], ["Zr", 0.8493, 0.8441, 0.662], ["O", 0.6819, 0.0086, 0.8993], ["O", 0.3528, 0.1958, 0.6328], ["O", 0.3383, 0.5025, 0.8155], ["O", 0.3703, 0.1713, 0.8627], ["O", 0.9646, 0.2762, 0.7436], ["Si", 0.6823, 0.3583, 0.6981], ["O", 0.3181, 0.6797, 0.637], ["Si", 0.6676, 0.5258, 0.8667], ["O", 0.3208, 0.6792, 0.9643], ["Si", 0.6563, 0.8056, 0.7576], ["N", 0.7149, 0.5432, 0.9036], ["O", 0.0804, 0.2086, 0.8147], ["Zr", 0.6801, 0.1309, 0.9359], ["N", 0.6976, 0.9753, 0.766], ["Zr", 0.0133, 0.1822, 0.6653], ["O", 0.6436, 0.3345, 0.6321], ["O", 0.7323, 0.4963, 0.7828], ["Si", 0.9395, 0.5866, 0.6574], ["Si", 0.041, 0.9112, 0.944], ["O", 0.4909, 0.7009, 0.7473], ["O", 0.9548, 0.8416, 0.6963], ["Zr", 0.3092, 0.3116, 0.8419], ["Zr", 0.1092, 0.2628, 0.768], ["O", 0.5591, 0.1947, 0.9123], ["O", 0.1296, 0.8375, 0.9628], ["N", 0.6964, 0.3995, 0.8466], ["N", 0.2406, 0.8835, 0.7499], ["N", 0.9881, 0.0063, 0.6369], ["Zr", 0.1939, 0.7007, 0.9344], ["N", 0.8226, 0.0233, 0.6887], ["O", 0.8658, 0.3234, 0.9141], ["N", 0.4981, 0.4983, 0.8561], ["O", 0.98, 0.4956, 0.6334], ["N", 0.3019, 0.4014, 0.7481], ["Zr", 0.8557, 0.4563, 0.8146], ["Zr", 0.1245, 0.6395, 0.7557], ["O", 0.0573, 0.0689, 0.753], ["O", 0.6918, 0.3203, 0.9638], ["O", 0.1689, 0.3577, 0.636], ["O", 0.1961, 0.9536, 0.8047], ["Zr", 0.3563, 0.3157, 0.7073], ["Si", 0.3585, 0.5592, 0.7294], ["N", 0.9544, 0.6537, 0.7437], ["O", 0.809, 0.6288, 0.9645], ["N", 0.8345, 0.996, 0.8488]]}, "structure_after_r2scan": {"lattice_angstrom": [[9.228, 5.328, 0.0], [-9.228, 5.328, 0.0], [0.0, 0.0, 45.773]], "sites_fractional": [["Si", 0.9953, 0.4979, 0.5979], ["Si", 0.1647, 0.8389, 0.597], ["Si", 0.9951, 0.9982, 0.6002], ["Si", 0.1644, 0.335, 0.6006], ["Si", 0.3279, 0.6718, 0.6017], ["Si", 0.3288, 0.1686, 0.5973], ["Si", 0.4996, 0.502, 0.5919], ["Si", 0.6637, 0.8383, 0.6006], ["Si", 0.4957, 0.0087, 0.5996], ["Si", 0.6663, 0.3356, 0.5965], ["Si", 0.8413, 0.666, 0.601], ["Si", 0.8306, 0.1666, 0.5996], ["C", 0.1637, 0.6674, 0.5853], ["C", 0.332, 0.0046, 0.5836], ["C", 0.1629, 0.1686, 0.5859], ["C", 0.3319, 0.5044, 0.5869], ["C", 0.4961, 0.8369, 0.5873], ["C", 0.4978, 0.3355, 0.5833], ["C", 0.6695, 0.6704, 0.5877], ["C", 0.8295, 0.9998, 0.5852], ["C", 0.6658, 0.1684, 0.5846], ["C", 0.8316, 0.5006, 0.5841], ["C", 0.9968, 0.8344, 0.5845], ["C", 0.9991, 0.3331, 0.5855], ["Si", 0.1665, 0.6669, 0.5441], ["Si", 0.3331, 0.0007, 0.5433], ["Si", 0.1649, 0.1661, 0.5443], ["Si", 0.3322, 0.5006, 0.5437], ["Si", 0.4992, 0.8347, 0.5448], ["Si", 0.4995, 0.3331, 0.5424], ["Si", 0.6684, 0.6681, 0.5438], ["Si", 0.8324, 1.0, 0.5443], ["Si", 0.6669, 0.1663, 0.5438], ["Si", 0.8337, 0.5005, 0.5435], ["Si", 0.9992, 0.8334, 0.5439], ["Si", 0.9994, 0.3323, 0.5442], ["C", 0.1667, 0.5, 0.5301], ["C", 0.3333, 0.8333, 0.5301], ["C", 0.1667, 1.0, 0.5301], ["C", 0.3333, 0.3333, 0.5301], ["C", 0.5, 0.6667, 0.5301], ["C", 0.5, 0.1667, 0.5301], ["C", 0.6667, 0.5, 0.5301], ["C", 0.8333, 0.8333, 0.5301], ["C", 0.6667, 1.0, 0.5301], ["C", 0.8333, 0.3333, 0.5301], ["C", 0.0, 0.6667, 0.5301], ["C", 0.0, 0.1667, 0.5301], ["Si", 0.1667, 0.5, 0.4887], ["Si", 0.3333, 0.8333, 0.4887], ["Si", 0.1667, 1.0, 0.4887], ["Si", 0.3333, 0.3333, 0.4887], ["Si", 0.5, 0.6667, 0.4887], ["Si", 0.5, 0.1667, 0.4887], ["Si", 0.6667, 0.5, 0.4887], ["Si", 0.8333, 0.8333, 0.4887], ["Si", 0.6667, 1.0, 0.4887], ["Si", 0.8333, 0.3333, 0.4887], ["Si", 0.0, 0.6667, 0.4887], ["Si", 0.0, 0.1667, 0.4887], ["C", 0.1667, 0.6667, 0.4749], ["C", 0.3333, 0.0, 0.4749], ["C", 0.1667, 0.1667, 0.4749], ["C", 0.3333, 0.5, 0.4749], ["C", 0.5, 0.8333, 0.4749], ["C", 0.5, 0.3333, 0.4749], ["C", 0.6667, 0.6667, 0.4749], ["C", 0.8333, 0.0, 0.4749], ["C", 0.6667, 0.1667, 0.4749], ["C", 0.8333, 0.5, 0.4749], ["C", 0.0, 0.8333, 0.4749], ["C", 0.0, 0.3333, 0.4749], ["Si", 0.1667, 0.6667, 0.4337], ["Si", 0.3333, 0.0, 0.4337], ["Si", 0.1667, 0.1667, 0.4337], ["Si", 0.3333, 0.5, 0.4337], ["Si", 0.5, 0.8333, 0.4337], ["Si", 0.5, 0.3333, 0.4337], ["Si", 0.6667, 0.6667, 0.4337], ["Si", 0.8333, 0.0, 0.4337], ["Si", 0.6667, 0.1667, 0.4337], ["Si", 0.8333, 0.5, 0.4337], ["Si", 0.0, 0.8333, 0.4337], ["Si", 0.0, 0.3333, 0.4337], ["C", 1.0, 0.5, 0.42], ["C", 0.1667, 0.8333, 0.42], ["C", 0.0, 0.0, 0.42], ["C", 0.1667, 0.3333, 0.42], ["C", 0.3333, 0.6667, 0.42], ["C", 0.3333, 0.1667, 0.42], ["C", 0.5, 0.5, 0.42], ["C", 0.6667, 0.8333, 0.42], ["C", 0.5, 1.0, 0.42], ["C", 0.6667, 0.3333, 0.42], ["C", 0.8333, 0.6667, 0.42], ["C", 0.8333, 0.1667, 0.42], ["Si", 1.0, 0.5, 0.3787], ["Si", 0.1667, 0.8333, 0.3787], ["Si", 0.0, 0.0, 0.3787], ["Si", 0.1667, 0.3333, 0.3787], ["Si", 0.3333, 0.6667, 0.3787], ["Si", 0.3333, 0.1667, 0.3787], ["Si", 0.5, 0.5, 0.3787], ["Si", 0.6667, 0.8333, 0.3787], ["Si", 0.5, 1.0, 0.3787], ["Si", 0.6667, 0.3333, 0.3787], ["Si", 0.8333, 0.6667, 0.3787], ["Si", 0.8333, 0.1667, 0.3787], ["C", 0.1667, 0.6667, 0.3649], ["C", 0.3333, 0.0, 0.3649], ["C", 0.1667, 0.1667, 0.3649], ["C", 0.3333, 0.5, 0.3649], ["C", 0.5, 0.8333, 0.3649], ["C", 0.5, 0.3333, 0.3649], ["C", 0.6667, 0.6667, 0.3649], ["C", 0.8333, 0.0, 0.3649], ["C", 0.6667, 0.1667, 0.3649], ["C", 0.8333, 0.5, 0.3649], ["C", 0.0, 0.8333, 0.3649], ["C", 0.0, 0.3333, 0.3649], ["H", 0.1667, 0.6667, 0.3415], ["H", 0.3333, 0.0, 0.3415], ["H", 0.1667, 0.1667, 0.3415], ["H", 0.3333, 0.5, 0.3415], ["H", 0.5, 0.8333, 0.3415], ["H", 0.5, 0.3333, 0.3415], ["H", 0.6667, 0.6667, 0.3415], ["H", 0.8333, 0.0, 0.3415], ["H", 0.6667, 0.1667, 0.3415], ["H", 0.8333, 0.5, 0.3415], ["H", 0.0, 0.8333, 0.3415], ["H", 0.0, 0.3333, 0.3415], ["Si", 0.0042, 0.5023, 0.9992], ["Si", 0.1606, 0.8317, 0.0004], ["Si", 0.0025, 0.0006, 0.0017], ["Si", 0.1723, 0.3325, 0.9992], ["Si", 0.3348, 0.6672, 0.9999], ["Si", 0.337, 0.1664, 0.0004], ["Si", 0.5013, 0.498, 0.999], ["Si", 0.6693, 0.8296, 0.9995], ["Si", 0.5046, 0.9976, 0.9996], ["Si", 0.6721, 0.3272, 1.0], ["Si", 0.8275, 0.655, 0.0002], ["Si", 0.8364, 0.164, 0.0006], ["C", 0.1679, 0.6688, 0.0136], ["C", 0.3333, 0.997, 0.0121], ["C", 0.17, 0.1663, 0.0143], ["C", 0.3351, 0.4999, 0.0134], ["C", 0.5028, 0.8315, 0.0134], ["C", 0.5045, 0.3318, 0.0132], ["C", 0.6663, 0.6625, 0.0138], ["C", 0.8352, 0.9975, 0.014], ["C", 0.6686, 0.1626, 0.0146], ["C", 0.8358, 0.4954, 0.0141], ["C", 0.9952, 0.8286, 0.0137], ["C", 0.005, 0.3342, 0.0122], ["Si", 0.1666, 0.6671, 0.0549], ["Si", 0.3333, 0.9994, 0.0545], ["Si", 0.1674, 0.1672, 0.0552], ["Si", 0.3337, 0.5001, 0.0546], ["Si", 0.5007, 0.833, 0.0547], ["Si", 0.5011, 0.3334, 0.0546], ["Si", 0.6661, 0.6655, 0.0548], ["Si", 0.8332, 0.9992, 0.055], ["Si", 0.6669, 0.1659, 0.0551], ["Si", 0.8336, 0.4989, 0.055], ["Si", 0.9985, 0.8318, 0.0551], ["Si", 0.0012, 0.3339, 0.0543], ["C", 0.1667, 0.5, 0.0686], ["C", 0.3333, 0.8333, 0.0686], ["C", 0.1667, 1.0, 0.0686], ["C", 0.3333, 0.3333, 0.0686], ["C", 0.5, 0.6667, 0.0686], ["C", 0.5, 0.1667, 0.0686], ["C", 0.6667, 0.5, 0.0686], ["C", 0.8333, 0.8333, 0.0686], ["C", 0.6667, 1.0, 0.0686], ["C", 0.8333, 0.3333, 0.0686], ["C", 0.0, 0.6667, 0.0686], ["C", 0.0, 0.1667, 0.0686], ["Si", 0.1667, 0.5, 0.11], ["Si", 0.3333, 0.8333, 0.11], ["Si", 0.1667, 1.0, 0.11], ["Si", 0.3333, 0.3333, 0.11], ["Si", 0.5, 0.6667, 0.11], ["Si", 0.5, 0.1667, 0.11], ["Si", 0.6667, 0.5, 0.11], ["Si", 0.8333, 0.8333, 0.11], ["Si", 0.6667, 1.0, 0.11], ["Si", 0.8333, 0.3333, 0.11], ["Si", 0.0, 0.6667, 0.11], ["Si", 0.0, 0.1667, 0.11], ["C", 0.1667, 0.6667, 0.1238], ["C", 0.3333, 0.0, 0.1238], ["C", 0.1667, 0.1667, 0.1238], ["C", 0.3333, 0.5, 0.1238], ["C", 0.5, 0.8333, 0.1238], ["C", 0.5, 0.3333, 0.1238], ["C", 0.6667, 0.6667, 0.1238], ["C", 0.8333, 0.0, 0.1238], ["C", 0.6667, 0.1667, 0.1238], ["C", 0.8333, 0.5, 0.1238], ["C", 0.0, 0.8333, 0.1238], ["C", 0.0, 0.3333, 0.1238], ["Si", 0.1667, 0.6667, 0.165], ["Si", 0.3333, 0.0, 0.165], ["Si", 0.1667, 0.1667, 0.165], ["Si", 0.3333, 0.5, 0.165], ["Si", 0.5, 0.8333, 0.165], ["Si", 0.5, 0.3333, 0.165], ["Si", 0.6667, 0.6667, 0.165], ["Si", 0.8333, 0.0, 0.165], ["Si", 0.6667, 0.1667, 0.165], ["Si", 0.8333, 0.5, 0.165], ["Si", 0.0, 0.8333, 0.165], ["Si", 0.0, 0.3333, 0.165], ["C", 1.0, 0.5, 0.1787], ["C", 0.1667, 0.8333, 0.1787], ["C", 0.0, 0.0, 0.1787], ["C", 0.1667, 0.3333, 0.1787], ["C", 0.3333, 0.6667, 0.1787], ["C", 0.3333, 0.1667, 0.1787], ["C", 0.5, 0.5, 0.1787], ["C", 0.6667, 0.8333, 0.1787], ["C", 0.5, 1.0, 0.1787], ["C", 0.6667, 0.3333, 0.1787], ["C", 0.8333, 0.6667, 0.1787], ["C", 0.8333, 0.1667, 0.1787], ["Si", 1.0, 0.5, 0.22], ["Si", 0.1667, 0.8333, 0.22], ["Si", 0.0, 0.0, 0.22], ["Si", 0.1667, 0.3333, 0.22], ["Si", 0.3333, 0.6667, 0.22], ["Si", 0.3333, 0.1667, 0.22], ["Si", 0.5, 0.5, 0.22], ["Si", 0.6667, 0.8333, 0.22], ["Si", 0.5, 1.0, 0.22], ["Si", 0.6667, 0.3333, 0.22], ["Si", 0.8333, 0.6667, 0.22], ["Si", 0.8333, 0.1667, 0.22], ["C", 0.1667, 0.6667, 0.2338], ["C", 0.3333, 0.0, 0.2338], ["C", 0.1667, 0.1667, 0.2338], ["C", 0.3333, 0.5, 0.2338], ["C", 0.5, 0.8333, 0.2338], ["C", 0.5, 0.3333, 0.2338], ["C", 0.6667, 0.6667, 0.2338], ["C", 0.8333, 0.0, 0.2338], ["C", 0.6667, 0.1667, 0.2338], ["C", 0.8333, 0.5, 0.2338], ["C", 0.0, 0.8333, 0.2338], ["C", 0.0, 0.3333, 0.2338], ["H", 0.1667, 0.6667, 0.2572], ["H", 0.3333, 0.0, 0.2572], ["H", 0.1667, 0.1667, 0.2572], ["H", 0.3333, 0.5, 0.2572], ["H", 0.5, 0.8333, 0.2572], ["H", 0.5, 0.3333, 0.2572], ["H", 0.6667, 0.6667, 0.2572], ["H", 0.8333, 0.0, 0.2572], ["H", 0.6667, 0.1667, 0.2572], ["H", 0.8333, 0.5, 0.2572], ["H", 0.0, 0.8333, 0.2572], ["H", 0.0, 0.3333, 0.2572], ["N", 0.8598, 0.6619, 0.6383], ["O", 0.9881, 0.6508, 0.8088], ["O", 0.1453, 0.9584, 0.915], ["O", 0.2614, 0.7008, 0.7976], ["O", 0.7199, 0.2003, 0.6958], ["O", 0.8908, 0.8147, 0.9258], ["O", 0.0896, 0.8399, 0.8554], ["O", 0.8365, 0.1553, 0.9655], ["O", 0.6731, 0.8156, 0.9642], ["Zr", 0.5412, 0.1583, 0.8362], ["Si", 0.9952, 0.1654, 0.8441], ["O", 0.1725, 0.8555, 0.6317], ["Zr", 0.3641, 0.114, 0.9078], ["O", 0.5601, 0.7114, 0.9041], ["N", 0.7671, 0.7145, 0.7517], ["Si", 0.3433, 0.3307, 0.9495], ["O", 0.3397, 0.1821, 0.964], ["Zr", 0.4461, 0.783, 0.8871], ["Zr", 0.7843, 0.0969, 0.7269], ["O", 0.5179, 0.0039, 0.9641], ["N", 0.4888, 0.0333, 0.6374], ["O", 0.2492, 0.5884, 0.9028], ["Si", 0.7463, 0.0439, 0.8689], ["Zr", 0.4091, 0.9863, 0.7252], ["Si", 0.7799, 0.5616, 0.7503], ["O", 0.1679, 0.167, 0.6894], ["N", 0.5092, 0.2461, 0.6827], ["N", 0.0382, 0.4277, 0.791], ["O", 0.0143, 0.5265, 0.9634], ["Zr", 0.656, 0.661, 0.936], ["O", 0.3989, 0.6724, 0.8485], ["Si", 0.0486, 0.8132, 0.8211], ["N", 0.7949, 0.6818, 0.8559], ["O", 0.0341, 0.3474, 0.6845], ["Zr", 0.552, 0.267, 0.7668], ["O", 0.4435, 0.2426, 0.8087], ["O", 0.3376, 0.2866, 0.9156], ["N", 0.473, 0.9869, 0.8006], ["Zr", 0.0496, 0.8486, 0.7313], ["N", 0.6128, 0.1207, 0.7496], ["O", 0.7167, 0.2019, 0.803], ["N", 0.4691, 0.8961, 0.6912], ["Si", 0.6284, 0.0461, 0.7819], ["O", 0.384, 0.1607, 0.7398], ["O", 0.8145, 0.4682, 0.6806], ["Zr", 0.1858, 0.515, 0.8219], ["N", 0.6589, 0.4089, 0.7299], ["O", 0.0304, 0.501, 0.8499], ["N", 0.4927, 0.4862, 0.9609], ["Zr", 0.2843, 0.8485, 0.6651], ["O", 0.0974, 0.6487, 0.6748], ["Si", 0.8005, 0.8133, 0.8346], ["O", 0.6348, 0.732, 0.8193], ["O", 0.3526, 0.876, 0.9107], ["Zr", 0.2125, 0.5118, 0.6745], ["O", 0.931, 0.8613, 0.8113], ["Zr", 0.9522, 0.7427, 0.889], ["Zr", 0.0434, 0.4228, 0.8884], ["Si", 0.3052, 0.8697, 0.7894], ["O", 0.5816, 0.994, 0.8578], ["N", 0.014, 0.6088, 0.9079], ["O", 0.2299, 0.932, 0.6989], ["O", 0.8717, 0.2123, 0.8588], ["Zr", 0.8269, 0.4703, 0.9337], ["O", 0.1988, 0.3287, 0.9633], ["Zr", 0.6491, 0.0038, 0.6647], ["O", 0.2259, 0.5691, 0.7255], ["O", 0.8247, 0.1566, 0.6352], ["N", 0.3792, 0.4934, 0.6952], ["N", 0.1446, 0.3064, 0.8611], ["Si", 0.4894, 0.5984, 0.8347], ["O", 0.0207, 0.0067, 0.9659], ["Si", 0.4973, 0.1972, 0.6477], ["O", 0.6605, 0.8391, 0.637], ["Zr", 0.8412, 0.8273, 0.6619], ["O", 0.7132, 0.0076, 0.9032], ["O", 0.3529, 0.1883, 0.6327], ["O", 0.36, 0.4767, 0.813], ["O", 0.3764, 0.1509, 0.8636], ["O", 0.9644, 0.2327, 0.7437], ["Si", 0.681, 0.336, 0.6979], ["O", 0.3148, 0.6716, 0.6377], ["Si", 0.6741, 0.5058, 0.8671], ["O", 0.3236, 0.6745, 0.9646], ["Si", 0.6548, 0.7715, 0.759], ["N", 0.7199, 0.5357, 0.9042], ["O", 0.078, 0.1753, 0.8128], ["Zr", 0.6847, 0.1197, 0.9368], ["N", 0.6989, 0.9436, 0.7669], ["Zr", 0.0138, 0.1684, 0.6656], ["O", 0.6425, 0.3268, 0.6316], ["O", 0.7325, 0.4663, 0.7824], ["Si", 0.9353, 0.5731, 0.6576], ["Si", 0.0436, 0.9054, 0.9437], ["O", 0.4863, 0.6687, 0.7493], ["O", 0.9356, 0.8034, 0.6951], ["Zr", 0.3261, 0.2929, 0.8412], ["Zr", 0.1082, 0.2112, 0.7667], ["O", 0.5665, 0.1871, 0.9129], ["O", 0.1314, 0.8321, 0.9628], ["N", 0.698, 0.3732, 0.8485], ["N", 0.2542, 0.8404, 0.7532], ["N", 0.9833, 0.994, 0.6371], ["Zr", 0.2003, 0.6958, 0.9348], ["N", 0.818, 0.0047, 0.6883], ["O", 0.8689, 0.3171, 0.9151], ["N", 0.5054, 0.4777, 0.8562], ["O", 0.9766, 0.4852, 0.6332], ["N", 0.2997, 0.366, 0.7483], ["Zr", 0.8576, 0.4368, 0.8154], ["Zr", 0.1165, 0.5984, 0.7592], ["O", 0.0694, 0.0254, 0.7511], ["O", 0.6924, 0.3162, 0.9644], ["O", 0.168, 0.3457, 0.6363], ["O", 0.2005, 0.9201, 0.805], ["Zr", 0.3541, 0.2875, 0.7069], ["Si", 0.3557, 0.5277, 0.731], ["N", 0.959, 0.6264, 0.7431], ["O", 0.8079, 0.6246, 0.9646], ["N", 0.8488, 0.9816, 0.8508]]}, "definitions": "The barrier for holes is the channel's valence edge less the insulator's, and that for electrons is the insulator's conduction edge less the channel's. By our own rule, the glass's valence edge passes over one filled level for every 20 anions, which in oxides usually puts it 0.2 to 0.7 eV under the highest, and with nitrogen can put it further. Its conduction edge passes over up to as many empty levels that are spread over fewer than ten atoms.", "run_times": ["r²SCAN and HSE06 on the channel's crystal (8 atoms): 8 s on 16 vCPUs (Intel Xeon).", "melt, quench and vibrations of the glass with PET-MAD, 6 runs (110 atoms): 3,071 to 3,466 s each on 4 vCPUs (AMD EPYC).", "r²SCAN relaxation of the glass in the DFT code, 6 runs (110 atoms): 198 to 617 s each on 16 vCPUs (AMD EPYC, Intel Xeon).", "levels of the glass in the DFT code, once with HSE06 and twice with dielectric-dependent PBE0, 6 runs (110 atoms): 205 to 353 s each on 16 vCPUs (AMD EPYC, Intel Xeon).", "melt and quench of the insulator on the channel with PET-MAD, 10 runs (288 atoms): 1,504 to 2,338 s each on 16 vCPUs (AMD EPYC).", "r²SCAN relaxation of the stack in the DFT code, 10 runs (384 atoms): 191 to 587 s each on 16 vCPUs (AMD EPYC)."]}